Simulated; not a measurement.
{"formula": "CaAg(SeO4)2", "space_group": "C2/m", "property": "infrared spectrum", "method": {"name": "r²SCAN, from the harmonic vibrations at Γ and the Born charges, with those charges from Berry phases, and with the electronic permittivity in HSE06", "program": "dft", "known_error": "In our tests of r²SCAN on 200 measured infrared and Raman lines of 41 crystals, half of the frequencies were within 1.6% and nine in ten within 7%, soft ones worst, but no intensity was compared with a measurement; none of those tests was on a magnet."}, "notes": ["In our tests HSE06's electronic permittivity was 5% below the measured one in MnO, and 7 to 25% below PBEsol+U's in four oxides.", "By symmetry, the optical modes are 9Ag + 6Bg, seen in Raman spectra alone; and 7Au + 11Bu, seen in infrared spectra alone.", "Only a few kinds of bond are examined in naming a mode's motion, so it may also stretch others.", "The magnetic order has less symmetry than the atoms, and the modes are averaged over its domains, so any splitting that it causes is left out.", "The lines are at their harmonic, transverse frequencies. Stability away from Γ wasn't calculated. Intensities are areas, averaged over directions and for a mole of the formula as it's written. A relative one has the largest as 100, and is null where symmetry forbids the line. Brackets give the direction of the field that is absorbed. Only the main shares of the kinetic energy are given.", "The remaining notes are on the crystal's structure and ground state.", "r²SCAN can choose the wrong magnetic order, or give one to a crystal that really has none."], "caution": "Some of these results are doubtful; see the notes after them.", "structure": {"cell": {"a": 8.411, "b": 5.752, "c": 7.362, "beta": 94.75}, "sites": [["Ag", "2a", 0, 0, 0], ["Ca", "2c", 0, 0, 0.5], ["Se", "4i", 0.3591, 0, 0.2421], ["O", "4i", 0.25, 0, 0.0441], ["O", "4i", 0.2587, 0, 0.4216], ["O", "8j", 0.0273, 0.2648, 0.7505]], "relaxed_in": "r²SCAN", "starting_structure": "a calculated one, made by putting other elements into a structure from the Materials Project or the Crystallography Open Database and relaxing it with the learned potential PET-OMat"}, "values": {"infrared_active_lines": 18, "strongest_line_cm-1": 793, "its_intensity_km_per_mol": 1913, "total_intensity_km_per_mol": 6999, "highest_polar_longitudinal_frequency_cm-1": 958, "lines": [{"frequency_cm-1": 30, "symmetry": "Au (∥ b)", "relative_intensity": 2, "raman_active": false, "kinetic_energy": "O 79%, Ca 20%", "motion": "turns SeO₄ groups"}, {"frequency_cm-1": 71, "symmetry": "Bg", "relative_intensity": null, "raman_active": true, "kinetic_energy": "O 72%, Se 28%", "motion": "shifts SeO₄ groups"}, {"frequency_cm-1": 88, "symmetry": "Au (∥ b)", "relative_intensity": 2, "raman_active": false, "kinetic_energy": "Ag 59%, O 30%"}, {"frequency_cm-1": 99, "symmetry": "Ag", "relative_intensity": null, "raman_active": true, "kinetic_energy": "Se 53%, O 47%", "motion": "shifts SeO₄ groups"}, {"frequency_cm-1": 117, "symmetry": "Bg", "relative_intensity": null, "raman_active": true, "kinetic_energy": "O 90%", "motion": "turns SeO₄ groups"}, {"frequency_cm-1": 119, "symmetry": "Bu (⊥ b)", "relative_intensity": 1, "raman_active": false, "kinetic_energy": "Ag 41%, O 38%, Ca 19%"}, {"frequency_cm-1": 141, "symmetry": "Ag", "relative_intensity": null, "raman_active": true, "kinetic_energy": "Se 57%, O 43%", "motion": "shifts SeO₄ groups"}, {"frequency_cm-1": 141, "symmetry": "Au (∥ b)", "relative_intensity": 3, "raman_active": false, "kinetic_energy": "O 83%", "motion": "turns SeO₄ groups"}, {"frequency_cm-1": 149, "symmetry": "Bu (⊥ b)", "relative_intensity": 3, "raman_active": false, "kinetic_energy": "Ag 64%, Se 20%"}, {"frequency_cm-1": 193, "symmetry": "Bg", "relative_intensity": null, "raman_active": true, "kinetic_energy": "O 86%", "motion": "turns SeO₄ groups"}, {"frequency_cm-1": 198, "symmetry": "Bu (⊥ b)", "relative_intensity": 10, "raman_active": false, "kinetic_energy": "Ca 77%"}, {"frequency_cm-1": 204, "symmetry": "Au (∥ b)", "relative_intensity": 17, "raman_active": false, "kinetic_energy": "Ca 58%, O 40%"}, {"frequency_cm-1": 253, "symmetry": "Bu (⊥ b)", "relative_intensity": 2, "raman_active": false, "kinetic_energy": "Ca 32%, O 27%, Ag 26%"}, {"frequency_cm-1": 255, "symmetry": "Ag", "relative_intensity": null, "raman_active": true, "kinetic_energy": "O 89%", "motion": "turns SeO₄ groups"}, {"frequency_cm-1": 290, "symmetry": "Bu (⊥ b)", "relative_intensity": 17, "raman_active": false, "kinetic_energy": "O 51%, Ca 44%"}, {"frequency_cm-1": 331, "symmetry": "Bg", "relative_intensity": null, "raman_active": true, "kinetic_energy": "O 92%", "motion": "bends SeO₄ groups"}, {"frequency_cm-1": 342, "symmetry": "Ag", "relative_intensity": null, "raman_active": true, "kinetic_energy": "O 92%", "motion": "bends SeO₄ groups"}, {"frequency_cm-1": 345, "symmetry": "Au (∥ b)", "relative_intensity": 2, "raman_active": false, "kinetic_energy": "O 77%, Se 16%", "motion": "bends SeO₄ groups"}, {"frequency_cm-1": 364, "symmetry": "Bu (⊥ b)", "relative_intensity": 3, "raman_active": false, "kinetic_energy": "O 74%, Se 17%", "motion": "bends SeO₄ groups"}, {"frequency_cm-1": 369, "symmetry": "Au (∥ b)", "relative_intensity": 7, "raman_active": false, "kinetic_energy": "O 82%, Se 17%", "motion": "bends SeO₄ groups"}, {"frequency_cm-1": 371, "symmetry": "Bg", "relative_intensity": null, "raman_active": true, "kinetic_energy": "O 81%, Se 19%", "motion": "bends SeO₄ groups"}, {"frequency_cm-1": 386, "symmetry": "Bu (⊥ b)", "relative_intensity": 34, "raman_active": false, "kinetic_energy": "O 83%", "motion": "bends SeO₄ groups"}, {"frequency_cm-1": 393, "symmetry": "Ag", "relative_intensity": null, "raman_active": true, "kinetic_energy": "O 85%, Se 15%", "motion": "bends SeO₄ groups"}, {"frequency_cm-1": 472, "symmetry": "Bu (⊥ b)", "relative_intensity": 14, "raman_active": false, "kinetic_energy": "O 78%, Se 16%", "motion": "bends SeO₄ groups"}, {"frequency_cm-1": 482, "symmetry": "Ag", "relative_intensity": null, "raman_active": true, "kinetic_energy": "O 85%, Se 15%", "motion": "bends SeO₄ groups"}, {"frequency_cm-1": 774, "symmetry": "Bg", "relative_intensity": null, "raman_active": true, "kinetic_energy": "O 79%, Se 21%", "motion": "stretches Se–O antisymmetrically"}, {"frequency_cm-1": 793, "symmetry": "Bu (⊥ b)", "relative_intensity": 100, "raman_active": false, "kinetic_energy": "O 83%, Se 17%", "motion": "stretches Se–O antisymmetrically"}, {"frequency_cm-1": 812, "symmetry": "Au (∥ b)", "relative_intensity": 90, "raman_active": false, "kinetic_energy": "O 79%, Se 21%", "motion": "stretches Se–O antisymmetrically"}, {"frequency_cm-1": 824, "symmetry": "Ag", "relative_intensity": null, "raman_active": true, "kinetic_energy": "O 81%, Se 19%", "motion": "stretches Se–O antisymmetrically"}, {"frequency_cm-1": 830, "symmetry": "Bu (⊥ b)", "relative_intensity": 12, "raman_active": false, "kinetic_energy": "O 93%", "motion": "stretches Se–O"}, {"frequency_cm-1": 836, "symmetry": "Ag", "relative_intensity": null, "raman_active": true, "kinetic_energy": "O 97%", "motion": "stretches Se–O"}, {"frequency_cm-1": 903, "symmetry": "Bu (⊥ b)", "relative_intensity": 47, "raman_active": false, "kinetic_energy": "O 85%", "motion": "stretches Se–O"}, {"frequency_cm-1": 936, "symmetry": "Ag", "relative_intensity": null, "raman_active": true, "kinetic_energy": "O 82%, Se 18%", "motion": "stretches Se–O antisymmetrically"}]}, "ground_state": {"method": "r²SCAN", "program": "dft", "energy_above_hull_meV_per_atom": 34, "magnetic_order": "antiferromagnetic"}, "notes_on_the_results": {"notes": ["Those differ slightly, which adds to the error of any difference between the runs, and can by itself fail a check.", "The second strongest line, at 812 cm⁻¹, is 90% as strong as the strongest, so a small error could make them change places.", "The Born charges, as means over directions and each element's atoms, are 2.29 for Ag, 2.71 for Ca, 4.00 for Se and −1.62 for O. A line's dipole needn't follow from the mean Born charges, since their principal values run from 1.74 to 2.95 for Ag, from 3.07 to 4.69 for Se and from −3.08 to −0.70 for O.", "The polar mode at 30 cm⁻¹ is so soft that a small error in the forces would move it far.", "The remaining notes are on the crystal's structure and ground state.", "Without a U, the gap in r²SCAN of a compound with moments on an open d shell can be several times too narrow."]}, "run_times": {"this_property": ["r²SCAN finite-difference Γ-point phonons with their ground state (24 atoms, 112 k-points, spin-polarised): 30 min on 16 vCPUs (Intel Xeon).", "r²SCAN single point with Berry-phase polarisation, 37 runs (24 atoms, 160 k-points, spin-polarised): 31 s to 2.4 min each on 16 vCPUs, summing to 50 min.", "HSE06 single point (24 atoms, 36 k-points, spin-polarised): 33 s on 16 vCPUs (AMD EPYC).", "HSE06 DFPT permittivity and Born charges with their ground state (24 atoms, 36 k-points, further k-points of its own for the field's response, spin-polarised): 17 min on 32 vCPUs (Intel Xeon).", "r²SCAN finite-difference Γ-point phonons with their ground state (24 atoms, 504 k-points, spin-polarised): 8.0 h on 16 vCPUs (Intel Xeon).", "Together these used 158 vCPU-hours."]}}